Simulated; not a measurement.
{"title": "Selective deposition: a molecule's loss from a full layer of Si(nPr)(OMe)₃ [trimethoxy(propyl)silane] on bare Mo(110), by H₂ [hydrogen]", "notation": "A star marks what is bound to the surface. Where an atom or a bond is called the face's, it may be the layer's.", "scope": "Only a few sorts of loss were searched, and “the by-product” is whatever leaves the layer. The co-reactant has to react within the layer. Any that splits elsewhere on the metal and diffuses in is left out. No other isomer of what leaves was searched.", "series": [{"series": "Selective deposition: a molecule's loss from a layer of Si(nPr)(OMe)₃ [trimethoxy(propyl)silane] on each surface, by H₂ [hydrogen]", "what_changes": "the surface"}, {"series": "Selective deposition: a molecule's loss from a layer of each inhibitor on bare Mo(110), by H₂ [hydrogen]", "what_changes": "the inhibitor"}, {"series": "Selective deposition: a molecule's loss from a layer of Si(nPr)(OMe)₃ [trimethoxy(propyl)silane] on bare Mo(110), by each co-reactant", "what_changes": "the co-reactant"}], "method": {"slab": "The slab was cut from the bulk crystal, with 4 atomic layers. The lowest 2 are held at the bulk's places. Its pattern was then repeated in a wider cell. It carries a layer of SiC₅H₁₃O₂ and CH₂O from Si(nPr)(OMe)₃, held by Si–Mo and O–Mo bonds (Si(nPr)(OMe)₃ → SiC₅H₁₃O₂* + CH₂O* + ½ H₂), with 3 in the cell, or 2.0 per nm². Learned potentials proposed that packing, and it's full by our own criterion. For each sort of loss up to three molecules were tried, from the half that the potential finds better held (or the nearest pairs, for a disulfide), and the easiest is given. A weaker one may go sooner, and the last ones later. For this record DFT relaxed all but the 44 held atoms of the slab's 163 (Mo₈₈Si₃C₁₈H₄₅O₉), in a periodic cell of 12.96 by 13.34 Å at 117° (1.54 nm²) that is 27.5 Å high.", "dft": "Plane-wave PAW DFT, with a cutoff of 540 eV (around which the plane waves fade out), a 2×2 mesh of k-points shifted from Γ by 0.5 and 0.5 of a step, Gaussian smearing of 0.2 eV and a dipole correction. Each gas is one molecule in a box, at the same cutoff. Structures were converged on r²SCAN+rVV10's own forces, to 0.03 eV/Å unless a doubt says otherwise, by our optimiser, in which a learned potential only chooses the next point. Each energy is then a single point with a search for lower electronic states, magnetic ones included. The values in optB88-vdW, rev-vdW-DF2 and RPBE are such single points on r²SCAN+rVV10's structures, and not those methods' own minima or saddles. RPBE has no dispersion term, so can put a state that dispersion binds, as it does a large adsorbed molecule, far too high.", "search_for_poses": "The bound state is the lowest unreacted one that the searches for reactions met, so only places near the reacting sites were tried.", "search_for_reactions": "The sorts of reaction were chosen by rule, from the molecule's groups and the face's sites. Each was searched with the potential PET-MAD (PET-MAD-S 1.6, learned from r²SCAN without spin), with D3(BJ) added, from many docked starts at a few sites of each kind, by climbing from half-made bonds and by driving them. DFT followed the likeliest paths of the likeliest sorts, going by their tops and by how firmly their products are held. A product is its own path's, and a lower one may lie at another site. A saddle has a negative curvature in DFT, and was followed down on both sides. No barrier was searched for between the gas, the bound state and a path's own start. A lower path, or another reaction altogether, may exist.", "warnings": "The optimiser's points go through the program's interface for dynamics, which can warn of a trajectory's energy whenever the search jumps to an unrelated structure. A real change of electronic state at a given structure shows against its single point, and is then listed as a doubt.", "states": "All of these are r²SCAN+rVV10's, unless a key names another method. An atom's number is its place in the cell, and a bonded neighbour is any atom within about 1.3 times the sum of the covalent radii, which at a saddle can be a mere contact. Energies count from the surface before the step, with any arriving gas far away. An imaginary wavenumber is from DFT's curvature along a direction that the optimiser's model gave, so its size is a lower limit. Where a molecule has no bound empty level, its LUMO is a state of its box. The dipole is the whole cell's, and is positive where its positive end is on top. Positions are those of the molecule and the atoms that hold it, with the vacuum along +z."}, "known_errors": ["This method's transition states missed our check against measurements: r²SCAN+rVV10 put 18 of 19, mostly of small molecules on silicon and metals, lower against the gas than experiments do, and was off by 0.38 eV on average (76% of their mean size, or 3.7 decades in a rate at 250 °C), and rev-vdW-DF2 by 0.30 eV (59%). A second check judged r²SCAN+rVV10's mean errors by pass marks that we fixed beforehand. Its measurements are mostly of small molecules, and its desorptions mostly of weakly bound ones, near 200 K. The 55 free-energy barriers to desorption from metals were 22% off, mostly too high, which passes, but is no better than guessing one value for all (rev-vdW-DF2 was 30% off, mostly too low, and misses). Without Au and Ag r²SCAN+rVV10's error is 32%, which would miss. The 31 on bare oxides and graphite were 18% off, which passes (rev-vdW-DF2 was 29% off, and misses). The 20 prefactors of desorption were 1.5 decades off, mostly too high, which only just passes, but is no better than guessing one value for all. The 16 free-energy barriers to a first reaction on metals were 26% off, mostly too low, which misses (rev-vdW-DF2 was 26% off, mostly too low, and misses). The 14 free-energy barriers to a layer's decomposition on metals were 51% off, mostly too high, which misses, and is no better than guessing one value for all (rev-vdW-DF2 was 50% off, and misses). The worst was four times too high, in a perfect layer that left its fragments no free site, and 3 more layers gave no value. The 10 chances that a precursor reacts at a collision were 4.2 decades off, too high in 8, which misses, and is no better than guessing one value for all (rev-vdW-DF2 was 4.0 decades off, too high in 8, and misses). About half of those references are our estimates from the dose that saturates a face, whereas the calculation is for its best site. The 12 chances that H₂ or CH₄ reacts at a collision with a metal were 1.6 decades off, too high in 12, which passes (rev-vdW-DF2 was 1.0 decades off, too high in 10, and passes). The 43 full layers' densities were 27% off, which misses. On metals the outcome was right for 42 of 43 molecules that react on heating, and 18 of 27 that leave whole, which misses. Another 5 of its slowest cases hadn't ended. No rate was checked for a precursor of Mo, Ru or Hf, on a native oxide, or for any precursor on a layer.", "Outside the rates, energies are electronic ones, extrapolated to no smearing, with no zero-point, thermal or entropy terms and no spin–orbit coupling. They hold for this slab and coverage, and the slab's size wasn't varied for this case.", "The layer is one small, perfect patch, and its neighbours' rearranging adds noise to every energy. A molecule beside a gap, a step or an earlier loss may go much sooner. One that has made further bonds to the face or to its neighbours, which this layer leaves out, may go much later.", "These are calculated steps on ideal slabs, and no forecast of whether or where a film grows, even where the methods agree. A rule that we built on such steps called 22 of 50 published cases of selective deposition rightly (44%), where always saying “no selectivity” gets 25."], "doubts": ["Some of these results are doubtful; see the notes after them."], "binding": {"value": {"quantity": "adsorption energy, which is negative where it binds. With its sign turned it's the barrier to desorption, if none lies in the way of adsorption", "eV": {"r²SCAN+rVV10": -0.05, "optB88-vdW": -0.07, "rev-vdW-DF2": -0.05, "RPBE": 0.03}, "agreement": "The slab's 3 methods with dispersion agree on the sign, and span 0.02 eV, about a value near zero."}, "held_by": "no bond or hydrogen bond, going by distances", "shortest_distances_Å": {"its H to the face's H": 2.66}, "states": {"the surface alone": {"bonded_neighbours_Å": {"H98": "C92 1.10", "H124": "C117 1.09"}, "bader_charges_e": {"H98": -0.03, "H124": 0.0}, "work_function_eV": 2.99, "dipole_e_Å": 1.58}, "the free molecule": {"bonded_neighbours_Å": {"H164": "H165 0.74", "H165": "H164 0.74"}, "bader_charges_e": {"H164": 0.0, "H165": 0.0}, "homo_lumo_gap_eV": {"r²SCAN+rVV10": 10.91}}, "the bound molecule": {"bonded_neighbours_Å": {"H98": "C92 1.10", "H124": "C117 1.09", "H164": "H165 0.74", "H165": "H164 0.74"}, "bader_charges_e": {"H98": -0.03, "H124": 0.0, "H164": 0.0, "H165": -0.01, "sum over the atoms from the gas": 0.0}, "work_function_eV": 2.99, "dipole_e_Å": 1.58}}, "vibrations": {"method": "r²SCAN+rVV10, harmonic, with imaginary wavenumbers written as negative", "moving_atoms": "H2", "zero_point_energy_less_the_reactants_eV": 0.02, "wavenumbers_per_cm": [4404, 127, 118, 97, 56, -29]}, "positions_Å": "C92 4.98 0.99 16.31; H98 5.44 1.35 17.24; C117 8.82 4.30 16.51; H124 7.95 3.65 16.61; H164 7.46 2.80 19.09; H165 6.99 2.28 19.34"}, "reactions": [{"sort": "the group's replacement by the co-reactant", "equation": "C₅H₁₃O₂Si* + H₂ → C₅H₁₄O₂Si + H*", "reacting_bonds": {"where_the_path's_search_began": "at a Mo atom bonded to ten Mo, one O and one Si, for the first molecule that was tried", "bonds_to_form": ["H165–Si89"], "bonds_to_break": ["H164–H165"], "pairs_that_the_search_drew_together": ["H164–Mo75"], "bonds_free_to_break_or_stay": ["Si89–Mo71", "Si89–Mo75", "Si89–Mo76", "O101–Mo75", "O106–Mo71"]}, "outcome": "Three saddles were found on the path. Another proposed path has a saddle 1.15 eV lower in r²SCAN+rVV10, but was passed over, as its product was poorer or its other stages higher or not found.", "doubts": ["Some of these results are doubtful; see the notes after them."], "values": [{"quantity": "barrier, from the bound molecule to the highest saddle", "eV": {"r²SCAN+rVV10": 0.99, "optB88-vdW": 0.99, "rev-vdW-DF2": 0.98, "RPBE": 1.13}, "agreement": "The slab's 3 methods with dispersion span 0.01 eV, or 1% of r²SCAN+rVV10's value."}, {"quantity": "energy of the highest saddle, from the reactants apart", "eV": {"r²SCAN+rVV10": 0.94, "optB88-vdW": 0.92, "rev-vdW-DF2": 0.93, "RPBE": 1.16}, "agreement": "The slab's 3 methods with dispersion agree on the sign, and span 0.02 eV, or 2% of r²SCAN+rVV10's value. RPBE, without dispersion, has the same sign as r²SCAN+rVV10."}, {"quantity": "reaction energy with all the products on the surface, from the reactants apart", "eV": {"r²SCAN+rVV10": -0.69, "optB88-vdW": -0.34, "rev-vdW-DF2": -0.48, "RPBE": -0.04}, "agreement": "The slab's 3 methods with dispersion agree on the sign, and span 0.35 eV, or 51% of r²SCAN+rVV10's value. RPBE, without dispersion, has the same sign as r²SCAN+rVV10."}, {"quantity": "reaction energy with the by-product in the gas, from the reactants apart", "eV": {"r²SCAN+rVV10": 1.07, "optB88-vdW": 1.25, "rev-vdW-DF2": 1.0, "RPBE": -1.12}, "agreement": "The slab's 3 methods with dispersion agree on the sign, and span 0.25 eV, or 23% of r²SCAN+rVV10's value. RPBE, without dispersion, has the opposite sign to r²SCAN+rVV10."}, {"quantity": "desorption energy of the by-product, which includes the surface's relaxation afterwards, with no barrier searched for", "eV": {"r²SCAN+rVV10": 1.76, "optB88-vdW": 1.59, "rev-vdW-DF2": 1.48, "RPBE": -1.08}, "agreement": "The slab's 3 methods with dispersion agree on the sign, and span 0.28 eV, or 16% of r²SCAN+rVV10's value. RPBE, without dispersion, has the opposite sign to r²SCAN+rVV10."}], "notes": ["Where two minima follow each other on the path, the saddle between them wasn't located. They can differ in conformation or in bonding."], "states": [{"state": "the path's start", "is": "a minimum", "energy_eV": -0.05, "lengths_Å": {"H165–Si89": 4.73, "H164–H165": 0.74, "H164–Mo75": 6.66, "Si89–Mo71": 2.97, "Si89–Mo75": 2.94, "Si89–Mo76": 2.47, "O101–Mo75": 2.25, "O106–Mo71": 2.29}, "bonded_neighbours_Å": {"Mo71": "O106 2.29, 10 Mo at 2.72 to 3.19", "Mo75": "O101 2.25, 10 Mo at 2.65 to 3.24", "Mo76": "Si89 2.47, 10 Mo at 2.55 to 3.21", "Si89": "O101 1.70, O106 1.72, C92 1.89, Mo76 2.47", "O101": "C100 1.42, Si89 1.70, Mo75 2.25", "O106": "C105 1.43, Si89 1.72, Mo71 2.29", "H164": "H165 0.74", "H165": "H164 0.74"}, "bader_charges_e": {"Mo71": 0.24, "Mo75": 0.23, "Mo76": 0.01, "Si89": 2.02, "O101": -1.42, "O106": -1.4, "H164": 0.0, "H165": -0.01, "sum over the atoms from the gas": 0.0}, "work_function_eV": 2.99, "dipole_e_Å": 1.58}, {"state": "saddle 1", "is": "a saddle", "energy_eV": 0.94, "lengths_Å": {"H165–Si89": 3.36, "H164–H165": 0.74, "H164–Mo75": 3.32, "Si89–Mo71": 3.02, "Si89–Mo75": 3.05, "Si89–Mo76": 2.45, "O101–Mo75": 2.34, "O106–Mo71": 2.29}, "angles_deg": {"H164–H165–Si89": 60, "Mo71–Si89–H165": 91, "Mo75–Si89–H165": 76, "Mo76–Si89–H165": 135}, "imaginary_wavenumber_per_cm": 122, "bonded_neighbours_Å": {"Mo71": "O106 2.29, 10 Mo at 2.72 to 3.20", "Mo75": "O101 2.34, 10 Mo at 2.65 to 3.25", "Mo76": "Si89 2.45, 10 Mo at 2.55 to 3.19", "Si89": "O101 1.71, O106 1.72, C92 1.89, Mo76 2.45", "O101": "C100 1.43, Si89 1.71, Mo75 2.34", "O106": "C105 1.43, Si89 1.72, Mo71 2.29", "H164": "H165 0.74", "H165": "H164 0.74"}, "bader_charges_e": {"Mo71": 0.24, "Mo75": 0.19, "Mo76": -0.02, "Si89": 2.06, "O101": -1.41, "O106": -1.4, "H164": 0.03, "H165": -0.05}, "work_function_eV": 3.04, "dipole_e_Å": 1.54}, {"state": "intermediate 1", "is": "a minimum", "energy_eV": -1.45, "lengths_Å": {"H165–Si89": 4.03, "H164–H165": 2.65, "H164–Mo75": 2.99, "Si89–Mo71": 2.98, "Si89–Mo75": 2.97, "Si89–Mo76": 2.46, "O101–Mo75": 2.3, "O106–Mo71": 2.31}, "bonded_neighbours_Å": {"Mo71": "O106 2.31, 10 Mo at 2.72 to 3.20", "Mo75": "H165 2.05, O101 2.30, 10 Mo at 2.70 to 3.21", "Mo76": "Si89 2.46, 10 Mo at 2.56 to 3.21", "Si89": "O101 1.70, O106 1.72, C92 1.89, Mo76 2.46", "O101": "C100 1.42, Si89 1.70, Mo75 2.30", "O106": "C105 1.43, Si89 1.72, Mo71 2.31", "H164": "Mo83 1.94, Mo84 1.97, Mo67 2.03", "H165": "Mo67 1.87, Mo70 1.98, Mo75 2.05"}, "bader_charges_e": {"Mo71": 0.24, "Mo75": 0.36, "Mo76": -0.01, "Si89": 2.04, "O101": -1.41, "O106": -1.4, "H164": -0.47, "H165": -0.47}, "work_function_eV": 3.01, "dipole_e_Å": 1.57, "other_bonds_since_the_reactants": "Mo67–H164, Mo67–H165, Mo70–H165, Mo75–H165, Mo83–H164 and Mo84–H164 formed"}, {"state": "saddle 2", "is": "a saddle", "energy_eV": -1.15, "lengths_Å": {"H165–Si89": 3.41, "H164–H165": 2.64, "H164–Mo75": 3.08, "Si89–Mo71": 3.09, "Si89–Mo75": 2.75, "Si89–Mo76": 2.71, "O101–Mo75": 3.19, "O106–Mo71": 2.27}, "angles_deg": {"H164–H165–Si89": 87, "Mo71–Si89–H165": 95, "Mo75–Si89–H165": 36, "Mo76–Si89–H165": 90}, "imaginary_wavenumber_per_cm": 55, "bonded_neighbours_Å": {"Mo71": "O106 2.27, 10 Mo at 2.73 to 3.19", "Mo75": "H165 2.02, 10 Mo at 2.64 to 3.15, Si89 2.75", "Mo76": "10 Mo at 2.53 to 3.27, Si89 2.71", "Si89": "O101 1.66, O106 1.73, C92 1.90, Mo76 2.71, Mo75 2.75", "O101": "C100 1.42, Si89 1.66", "O106": "C105 1.43, Si89 1.73, Mo71 2.27", "H164": "Mo83 1.93, Mo84 1.97, Mo67 2.03", "H165": "Mo67 1.88, Mo75 2.02, Mo70 2.03"}, "bader_charges_e": {"Mo71": 0.25, "Mo75": 0.19, "Mo76": 0.06, "Si89": 2.02, "O101": -1.41, "O106": -1.4, "H164": -0.47, "H165": -0.46}, "work_function_eV": 3.08, "dipole_e_Å": 1.5, "other_bonds_since_the_reactants": "Mo67–H164, Mo67–H165, Mo70–H165, Mo83–H164 and Mo84–H164 formed"}, {"state": "intermediate 2", "is": "a minimum", "energy_eV": -1.19, "lengths_Å": {"H165–Si89": 3.09, "H164–H165": 2.64, "H164–Mo75": 3.09, "Si89–Mo71": 3.13, "Si89–Mo75": 2.57, "Si89–Mo76": 2.9, "O101–Mo75": 3.46, "O106–Mo71": 2.24}, "other_bonds_since_the_reactants": "Mo67–H164, Mo67–H165, Mo70–H165, Mo75–H165, Mo83–H164 and Mo84–H164 formed"}, {"state": "intermediate 3", "is": "a minimum", "energy_eV": -1.19, "lengths_Å": {"H165–Si89": 3.1, "H164–H165": 2.64, "H164–Mo75": 3.08, "Si89–Mo71": 3.07, "Si89–Mo75": 2.55, "Si89–Mo76": 2.85, "O101–Mo75": 3.6, "O106–Mo71": 2.22}, "other_bonds_since_the_reactants": "Mo67–H164, Mo67–H165, Mo70–H165, Mo75–H165, Mo83–H164 and Mo84–H164 formed"}, {"state": "saddle 3", "is": "a saddle", "energy_eV": -0.53, "lengths_Å": {"H165–Si89": 1.75, "H164–H165": 2.6, "H164–Mo75": 2.4, "Si89–Mo71": 3.01, "Si89–Mo75": 2.56, "Si89–Mo76": 2.84, "O101–Mo75": 3.68, "O106–Mo71": 2.18}, "angles_deg": {"H164–H165–Si89": 99, "Mo71–Si89–H165": 111, "Mo75–Si89–H165": 44, "Mo76–Si89–H165": 91}, "imaginary_wavenumber_per_cm": 681, "bonded_neighbours_Å": {"Mo71": "O106 2.18, 10 Mo at 2.72 to 3.17", "Mo75": "H165 1.78, Si89 2.56, 10 Mo at 2.70 to 3.19", "Mo76": "H99 2.16, 10 Mo at 2.57 to 3.21, Si89 2.84", "Si89": "O101 1.67, O106 1.74, H165 1.75, C92 1.90, Mo75 2.56, Mo76 2.84", "O101": "C100 1.41, Si89 1.67", "O106": "C105 1.43, Si89 1.74, Mo71 2.18", "H164": "Mo84 1.90, Mo67 1.94", "H165": "Si89 1.75, Mo75 1.78"}, "bader_charges_e": {"Mo71": 0.29, "Mo75": 0.2, "Mo76": 0.13, "Si89": 2.33, "O101": -1.4, "O106": -1.4, "H164": -0.44, "H165": -0.48}, "work_function_eV": 3.09, "dipole_e_Å": 1.5, "other_bonds_since_the_reactants": "Mo67–H164, Mo76–H99 and Mo84–H164 formed"}, {"state": "the path's end", "is": "a minimum", "energy_eV": -0.69, "lengths_Å": {"H165–Si89": 1.76, "H164–H165": 2.24, "H164–Mo75": 1.89, "Si89–Mo71": 3.01, "Si89–Mo75": 2.54, "Si89–Mo76": 2.84, "O101–Mo75": 3.62, "O106–Mo71": 2.19}, "bonded_neighbours_Å": {"Mo71": "O106 2.19, 10 Mo at 2.71 to 3.16", "Mo75": "H165 1.76, H164 1.89, Si89 2.54, 10 Mo at 2.74 to 3.19", "Mo76": "10 Mo at 2.57 to 3.20, Si89 2.84", "Si89": "O101 1.67, O106 1.74, H165 1.76, C92 1.90, Mo75 2.54, Mo76 2.84", "O101": "C100 1.41, Si89 1.67", "O106": "C105 1.43, Si89 1.74, Mo71 2.19", "H164": "Mo75 1.89, Mo84 1.99, Mo67 2.04", "H165": "Si89 1.76, Mo75 1.76"}, "bader_charges_e": {"Mo71": 0.29, "Mo75": 0.26, "Mo76": 0.12, "Si89": 2.32, "O101": -1.4, "O106": -1.4, "H164": -0.45, "H165": -0.46}, "work_function_eV": 3.08, "dipole_e_Å": 1.5, "other_bonds_since_the_reactants": "Mo67–H164, Mo75–H165 and Mo84–H164 formed"}, {"state": "the surface after the step", "is": "a minimum", "lengths_Å": {"H164–Mo75": 1.92}, "bonded_neighbours_Å": {"Mo71": "10 Mo at 2.62 to 3.16", "Mo75": "H164 1.92, 10 Mo at 2.62 to 3.14", "Mo76": "10 Mo at 2.59 to 3.14", "H164": "Mo75 1.92, Mo84 1.98, Mo67 2.03"}, "bader_charges_e": {"Mo71": -0.02, "Mo75": 0.12, "Mo76": -0.02, "H164": -0.49}, "work_function_eV": 3.21, "dipole_e_Å": 1.39, "other_bonds_since_the_reactants": "Mo67–H164, Mo68–O151 and Mo84–H164 formed"}, {"state": "the leaving gas", "is": "a molecule of SiC₅H₁₄O₂", "lengths_Å": {"H165–Si89": 1.48}, "bonded_neighbours_Å": {"Si89": "H165 1.48, O106 1.64, O101 1.64, C92 1.86", "O101": "C100 1.42, Si89 1.64", "O106": "C105 1.42, Si89 1.64", "H165": "Si89 1.48"}, "bader_charges_e": {"Si89": 3.1, "O101": -1.41, "O106": -1.41, "H165": -0.71}, "homo_lumo_gap_eV": {"r²SCAN+rVV10": 6.55}}], "positions_Å": {"saddle 1": "Mo71 7.96 1.62 12.78; Mo75 5.76 3.82 12.74; Mo76 5.26 1.07 12.44; Si89 5.71 1.56 14.79; C90 2.87 -0.13 17.47; C91 3.46 0.54 16.24; C92 4.98 0.71 16.31; H93 3.10 0.43 18.38; H94 1.78 -0.22 17.40; H95 3.28 -1.14 17.60; H96 3.21 -0.04 15.35; H97 2.97 1.51 16.09; H98 5.26 1.25 17.23; H99 5.44 -0.28 16.38; C100 4.69 3.79 16.10; O101 5.29 3.21 14.94; H102 4.78 4.87 16.01; H103 3.64 3.52 16.15; H104 5.20 3.46 17.00; C105 8.11 0.86 16.07; O106 7.42 1.52 15.01; H107 8.05 1.47 16.98; H108 7.66 -0.12 16.25; H109 9.14 0.72 15.76; H164 7.14 4.11 15.74; H165 7.04 4.15 16.48", "the surface after the step": "Mo67 6.14 6.46 12.58; Mo71 7.97 1.63 12.59; Mo75 5.76 3.75 12.59; Mo76 5.32 1.11 12.55; Mo84 8.42 4.32 12.66; H164 6.83 4.91 13.69"}, "notes_on_the_results": {"doubts": ["Its top has no imaginary vibration among the atoms that were moved, so it's very flat, or needs more of the face to move.", "At saddle 1 none of the step's own bonds is clearly forming or breaking: each is either well beyond a bond's length or little changed by the unstable mode, in which H165 moves most. So it's either a very loose saddle or that of another motion on the way, such as a group's turning. Values that rest on it are this path's, and a better path may lie lower."]}}], "rates": {"about": "Rates are by transition-state theory, from each named method's energies on r²SCAN+rVV10's structures, with a value for each temperature. The spread is the range of the methods' logarithms. rev-vdW-DF2 and optB88-vdW are close kin, so their agreement shows little. Gases are ideal, with their translation, rigid rotation, symmetry number and spin. Calculated vibrations are r²SCAN+rVV10's harmonic ones, of the whole molecule and of the surface's light atoms that it engages. A small imaginary one counts as real, and any under 50 cm⁻¹ is raised to that. Estimated vibrations come from a rule of ours, which turns a gas's rigid motions into soft vibrations and is fitted to calculated ones, so their prefactors are only typical ones. On 919 calculated states, most of them outside that fit, it misses the free energy's thermal part by 12% on average (about 13-fold in a rate at 280 °C), and by far more with bulky ligands, so it's shifted to match a like calculated state where there is one. Every site is taken to cover 0.2 nm², to match the calculated one, to ignore its neighbours and to trap each molecule that strikes it while it's empty. Desorption follows from that by detailed balance. “At once” marks a constant over kT/h, about 10¹³ s⁻¹, where this theory fails and no spread is given. A reaction's rate is how fast an unreacted site is converted for good, if that were its only reaction. A layer's group that leaves as a molecule counts as lost only once it's in the gas. The rate includes the wait for a molecule, so it can't exceed the collisions, and methods that all reach that limit may still differ on the barrier. Tunnelling, other conformers and a weakly bound molecule's free gliding are left out, so the spread isn't the whole error. These are single steps on an ideal face, and not rates of growth. An estimate of a top's vibrations is raised by 0.07 eV at 500 K, which is the median excess of the calculated ones in like losses.", "celsius": [150, 250, 350, 450], "gas_pressure_Pa": 10, "log10_collisions_with_a_site_per_second": [5.3, 5.2, 5.2, 5.1], "the_whole_molecule": {"vibrations": "calculated", "entropy_of_adsorption_J_per_mol_K_at_250_C_and_1_bar": -44, "desorption": {"log10_prefactor_per_second_at_250_C": 11.3, "log10_rate_constant_per_second": {"r²SCAN+rVV10": [11.8, 11.7, 11.6, 11.6], "rev-vdW-DF2": [11.8, 11.7, 11.6, 11.5], "optB88-vdW": [11.5, 11.5, 11.5, 11.4], "spread": [0.3, 0.2, 0.1, 0.2]}}, "log10_share_of_sites_taken_if_it_did_not_react": {"r²SCAN+rVV10": [-6.5, -6.5, -6.5, -6.4], "rev-vdW-DF2": [-6.5, -6.5, -6.4, -6.4], "optB88-vdW": [-6.3, -6.3, -6.3, -6.3], "spread": [0.2, 0.2, 0.2, 0.1]}}, "reactions": [{"equation": "C₅H₁₃O₂Si* + H₂ → C₅H₁₄O₂Si + H*", "vibrations": "calculated and estimated", "over_its_transition_state_from_the_bound_molecule": {"log10_prefactor_per_second_at_250_C": 9.6, "arrhenius_activation_energy_eV_at_250_C": {"r²SCAN+rVV10": 1.07, "rev-vdW-DF2": 1.06, "optB88-vdW": 1.07}, "log10_rate_constant_per_second": {"r²SCAN+rVV10": [-3.2, -0.8, 0.9, 2.1], "rev-vdW-DF2": [-3.1, -0.7, 1.0, 2.2], "optB88-vdW": [-3.2, -0.7, 0.9, 2.1], "spread": [0.1, 0.1, 0.1, 0.1]}}, "log10_reverse_rate_constant_per_second": {"r²SCAN+rVV10": [-6.7, -2.6, 0.2, 2.3], "rev-vdW-DF2": [-4.0, -0.4, 2.0, 3.8], "optB88-vdW": [-2.2, 1.1, 3.3, 4.9], "spread": [4.5, 3.7, 3.1, 2.6]}, "desorption_of_its_by_product": {"log10_prefactor_per_second_at_250_C": 21.1, "arrhenius_activation_energy_eV_at_250_C": {"r²SCAN+rVV10": 1.73, "rev-vdW-DF2": 1.45, "optB88-vdW": 1.56}, "log10_rate_constant_per_second": {"r²SCAN+rVV10": [0.4, 4.4, 7.1, 9.0], "rev-vdW-DF2": [3.8, 7.2, 9.4, 10.9], "optB88-vdW": [2.5, 6.1, 8.5, 10.2], "spread": [3.4, 2.8, 2.3, 1.9]}}, "log10_chance_that_a_colliding_molecule_reacts_before_it_leaves": {"r²SCAN+rVV10": [-15.0, -12.5, -10.7, -9.5], "rev-vdW-DF2": [-14.8, -12.4, -10.6, -9.4], "optB88-vdW": [-14.7, -12.2, -10.5, -9.3], "spread": [0.3, 0.3, 0.2, 0.2]}, "log10_rate_per_site_per_second": {"r²SCAN+rVV10": [-9.9, -7.3, -5.6, -4.3], "rev-vdW-DF2": [-9.6, -7.1, -5.5, -4.2], "optB88-vdW": [-9.5, -7.0, -5.4, -4.1], "spread": [0.4, 0.3, 0.2, 0.2]}}]}, "notes_on_the_results": {"doubts": ["The layer is crowded, in that its weakest molecule gains 1.0 eV less than a lone one in r²SCAN+rVV10. Any one molecule's loss can relieve that, so a fast loss may only thin the layer."]}, "run_times": ["r²SCAN+rVV10 relaxation, with the learned potential PET-MAD choosing the steps, 6 runs (143 to 165 atoms): 212 to 1,392 s each on 16 vCPUs (AMD EPYC, Intel Xeon).", "r²SCAN+rVV10 single point, with a search for lower electronic states, 14 runs (143 to 165 atoms): 1,148 to 7,869 s each on 16 vCPUs (AMD EPYC, Intel Xeon).", "r²SCAN+rVV10 relaxation of a molecule in the DFT code, with the learned potential PET-MAD choosing the steps, 2 runs (2 to 22 atoms): 13 to 48 s each on 8 vCPUs (AMD EPYC).", "r²SCAN+rVV10 single point of a molecule in the DFT code, with a search for lower electronic states, 2 runs (2 to 22 atoms): 18 to 35 s each on 8 vCPUs (AMD EPYC).", "search for the step's paths with the learned potential PET-MAD and D3(BJ) (165 atoms): 6,205 s on 32 vCPUs (AMD EPYC).", "r²SCAN+rVV10 search for saddles and their ends in the DFT code, with the learned potential PET-MAD choosing the steps (165 atoms): 28,751 s on 16 vCPUs (Intel Xeon).", "anneals by molecular dynamics, and relaxations with a learned potential, and not DFT (143 atoms): 65 s on one shared H100.", "rev-vdW-DF2 single point of a molecule in the DFT code, with a search for lower electronic states, 2 runs (2 to 22 atoms): 10 to 28 s each on 8 vCPUs (AMD EPYC).", "optB88-vdW single point of a molecule in the DFT code, with a search for lower electronic states, 2 runs (2 to 22 atoms): 10 to 31 s each on 8 vCPUs (AMD EPYC).", "RPBE single point of a molecule in the DFT code, with a search for lower electronic states, 2 runs (2 to 22 atoms): 6 to 17 s each on 8 vCPUs (AMD EPYC).", "rev-vdW-DF2 single point, with a search for lower electronic states (163 atoms): 1,173 s on 16 vCPUs (AMD EPYC).", "optB88-vdW single point, with a search for lower electronic states (163 atoms): 2,626 s on 16 vCPUs (Intel Xeon).", "RPBE single point, with a search for lower electronic states (163 atoms): 550 s on 16 vCPUs (AMD EPYC).", "rev-vdW-DF2 single points on 7 structures in the DFT code, with a search for lower electronic states (165 atoms): 13,662 s on 16 vCPUs (Intel Xeon).", "optB88-vdW single points on 7 structures in the DFT code, with a search for lower electronic states (165 atoms): 5,812 s on 16 vCPUs (AMD EPYC).", "RPBE single points on 7 structures in the DFT code, with a search for lower electronic states (165 atoms): 4,215 s on 16 vCPUs (AMD EPYC).", "r²SCAN+rVV10 force constants by finite differences in the DFT code, 10 runs (143 to 165 atoms): 419 to 15,146 s each on 16 vCPUs (AMD EPYC, Intel Xeon).", "r²SCAN+rVV10 force constants by finite differences in the DFT code, 2 runs (2 to 22 atoms): 25 to 1,334 s each on 8 vCPUs (AMD EPYC)."]}